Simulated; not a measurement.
{"formula": "Li(H2SeO3)(HSeO3)", "space_group": "Pc", "property": "the band gap in LAK, TASK, mTASK or HLE17, semilocal stand-ins for a hybrid", "method": {"name": "a meta-GGA made for gaps, starting from the crystal as relaxed in r²SCAN", "program": "VASP 6.6.1", "settings": {"functional": "HLE17"}, "run_in": "HLE17", "in_general": "Each meta-GGA is self-consistent on the ground state's structure and magnetic order, without spin–orbit coupling. Against measured gaps, our mean signed errors for s–p semiconductors and for insulators over 4.5 eV were: TASK +0.1 and −0.5 eV, mTASK +0.4 and +0.5, LAK −0.2 and −2.4, HLE17 −0.3 and −1.7, and r²SCAN −0.6 and −2.5. All were low for oxides with empty d shells, and TASK averaged −0.7 in oxides and fluorides. VASP gives the levels, and our own scripts find the band edges. Any check in GPAW calls Libxc through a wrapper of our own for LAK and HLE17, and makes some of its PAW files afresh.", "caveats": ["HLE17's authors scaled its exchange and correlation empirically, partly to match semiconductors' measured band gaps, and this crystal may have been among those used."]}, "values": {"band_gap_in_HLE17_in_eV": 4.94, "excess_of_the_least_direct_gap_over_the_band_gap_in_HLE17_in_eV": 0.06}, "structure": {"cell": {"a": 5.46, "b": 7.935, "c": 7.137, "beta": 122.91}, "sites": [["Li", "2a", 0, 0.2395, 0], ["H", "2a", 0.0072, 0.392, 0.6063], ["H", "2a", 0.4996, 0.2269, 0.5605], ["H", "2a", 0.9039, 0.1485, 0.3317], ["Se", "2a", 0.33, 0.1008, 0.7752], ["Se", "2a", 0.6149, 0.3935, 0.2282], ["O", "2a", 0.0764, 0.0247, 0.5226], ["O", "2a", 0.171, 0.2724, 0.8038], ["O", "2a", 0.4164, 0.2904, 0.3009], ["O", "2a", 0.5792, 0.2045, 0.7204], ["O", "2a", 0.8094, 0.2291, 0.1973], ["O", "2a", 0.9015, 0.4801, 0.4811]], "relaxed_in": "r²SCAN", "starting_structure": "a measured one, of the deuterated compound, from the Crystallography Open Database"}, "notes_on_the_results": {"notes": ["Band gap in HLE17, by VASP, on the structure that r²SCAN gave: 4.94 eV, indirect, from the zone-boundary point k = (0.5, 0, 0) to the zone-boundary point k = (0.5, 0.5, 0). The least direct gap is 5.00 eV, at the zone-boundary point k = (0.5, 0.5, 0). Here k is in the reciprocal axes of the conventional cell.", "Band gap in r²SCAN itself, by our DFT code in the ground state: 4.80 eV, indirect, from the zone-boundary point k = (0.5, 0, 0) to the zone-boundary point k = (0.5, 0.5, 0)."]}, "run_times": {"this_calculation": ["VASP, HLE17 ground state and band-edge search (24 atoms, 40 k-points): 9.9 min on 16 vCPUs (AMD EPYC)."]}}